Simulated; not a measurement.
{"title": "Selective deposition: binding and first reactions of BuCHCH₂ [1-hexene] on bare Mo(110)", "notation": "A star marks what is bound to the surface.", "series": [{"series": "Selective deposition: BuCHCH₂ [1-hexene] on each surface", "what_changes": "the surface"}, {"series": "Selective deposition: each inhibitor on bare Mo(110)", "what_changes": "the inhibitor"}], "method": {"slab": "The slab was cut from the bulk crystal, with 4 atomic layers. The lowest 2 are held at the bulk's places. For this record DFT relaxed all but the 32 held atoms of the slab's 64 (Mo₆₄), in a periodic cell of 10.89 by 10.89 Å at 109° (1.12 nm²) that is 27.5 Å high.", "dft": "Plane-wave PAW DFT, with a cutoff of 510 eV (around which the plane waves fade out), a 3×3 mesh of k-points centred on Γ, Gaussian smearing of 0.2 eV and a dipole correction. Each gas is one molecule in a box, at the same cutoff. Structures were converged on r²SCAN+rVV10's own forces, to 0.03 eV/Å unless a doubt says otherwise, by our optimiser, in which a learned potential only chooses the next point. Each energy is then a single point with a search for lower electronic states, magnetic ones included. The values in optB88-vdW, rev-vdW-DF2 and RPBE are such single points on r²SCAN+rVV10's structures, and not those methods' own minima or saddles. RPBE has no dispersion term, so can put a state that dispersion binds, as it does a large adsorbed molecule, far too high. The values on a finer k-mesh are single points on the same structures.", "search_for_poses": "Poses of the whole molecule were proposed by the learned potential PET-MAD-S 1.6.0 and another learned potential, from 240 starts and by brief heating. DFT relaxed 6 of the lowest. The bound state is the lowest that stayed whole, of those and of the reactions' own starts, and a lower one may exist.", "search_for_reactions": "The sorts of reaction were chosen by rule, from the molecule's groups and the face's sites. Each was searched with the potential PET-MAD (PET-MAD-S 1.6, learned from r²SCAN without spin), with D3(BJ) added, from many docked starts at a few sites of each kind and from the lowest poses, by climbing from half-made bonds and by driving them. DFT followed the likeliest paths of the likeliest sorts, going by their tops and by how firmly their products are held. A product is its own path's, and a lower one may lie at another site. A saddle has a negative curvature in DFT, and was followed down on both sides. No barrier was searched for between the gas, the bound state and a path's own start. A lower path, or another reaction altogether, may exist.", "warnings": "The optimiser's points go through the program's interface for dynamics, which can warn of a trajectory's energy whenever the search jumps to an unrelated structure. A real change of electronic state at a given structure shows against its single point, and is then listed as a doubt.", "states": "All of these are r²SCAN+rVV10's, unless a key names another method. An atom's number is its place in the cell, and a bonded neighbour is any atom within about 1.3 times the sum of the covalent radii, which at a saddle can be a mere contact. Energies count from the surface before the step, with any arriving gas far away. An imaginary wavenumber is from DFT's curvature along a direction that the optimiser's model gave, so its size is a lower limit. Where a molecule has no bound empty level, its LUMO is a state of its box. A d band's centre is taken from 10 eV below the Fermi level to 5 eV above. The dipole is the whole cell's, and is positive where its positive end is on top. Lists of vibrations hold the other atoms still, and so can give a smaller imaginary one. Positions are those of the molecule and the atoms that hold it, with the vacuum along +z."}, "known_errors": ["This method's transition states missed our check against measurements: r²SCAN+rVV10 put 18 of 19, mostly of small molecules on silicon and metals, lower against the gas than experiments do, and was off by 0.38 eV on average (76% of their mean size, or 3.7 decades in a rate at 250 °C), and rev-vdW-DF2 by 0.30 eV (59%). A second check judged r²SCAN+rVV10's mean errors by pass marks that we fixed beforehand. Its measurements are mostly of small molecules, and its desorptions mostly of weakly bound ones, near 200 K. The 55 free-energy barriers to desorption from metals were 22% off, mostly too high, which passes, but is no better than guessing one value for all (rev-vdW-DF2 was 30% off, mostly too low, and misses). Without Au and Ag r²SCAN+rVV10's error is 32%, which would miss. The 31 on bare oxides and graphite were 18% off, which passes (rev-vdW-DF2 was 29% off, and misses). The 20 prefactors of desorption were 1.5 decades off, mostly too high, which only just passes, but is no better than guessing one value for all. The 16 free-energy barriers to a first reaction on metals were 26% off, mostly too low, which misses (rev-vdW-DF2 was 26% off, mostly too low, and misses). The 14 free-energy barriers to a layer's decomposition on metals were 51% off, mostly too high, which misses, and is no better than guessing one value for all (rev-vdW-DF2 was 50% off, and misses). The worst was four times too high, in a perfect layer that left its fragments no free site, and 3 more layers gave no value. The 10 chances that a precursor reacts at a collision were 4.2 decades off, too high in 8, which misses, and is no better than guessing one value for all (rev-vdW-DF2 was 4.0 decades off, too high in 8, and misses). About half of those references are our estimates from the dose that saturates a face, whereas the calculation is for its best site. The 12 chances that H₂ or CH₄ reacts at a collision with a metal were 1.6 decades off, too high in 12, which passes (rev-vdW-DF2 was 1.0 decades off, too high in 10, and passes). The 43 full layers' densities were 27% off, which misses. On metals the outcome was right for 42 of 43 molecules that react on heating, and 18 of 27 that leave whole, which misses. Another 5 of its slowest cases hadn't ended. No rate was checked for a precursor of Mo, Ru or Hf, on a native oxide, or for any precursor on a layer.", "In r²SCAN+rVV10, 39 bound states moved by 0.02 eV on average (1% of the binding), and by 0.2 eV at most. The tops of 34 fastest reactions moved by 0.11 eV (11% of the barrier): four were lower by 0.1 to 0.5 eV, and three were higher, the worst by 0.8 and 1.2 eV. Once a slower reaction's top fell by 0.5 eV, which made it the fastest. Both searches share their potentials and their rules for sites, so they can miss the same path.", "Outside the rates, energies are electronic ones, extrapolated to no smearing, with no zero-point, thermal or entropy terms and no spin–orbit coupling. They hold for this slab and coverage, and the slab's size wasn't varied for this case.", "The face is one ideal slab, without steps, defects or impurities other than any that its description names, and it carries one such molecule in each cell.", "These are calculated steps on ideal slabs, and no forecast of whether or where a film grows, even where the methods agree. A rule that we built on such steps called 22 of 50 published cases of selective deposition rightly (44%), where always saying “no selectivity” gets 25."], "binding": {"value": {"quantity": "adsorption energy, which is negative where it binds. With its sign turned it's the barrier to desorption, if none lies in the way of adsorption", "eV": {"r²SCAN+rVV10": -2.31, "optB88-vdW": -1.94, "rev-vdW-DF2": -2.02, "RPBE": -0.54, "r²SCAN+rVV10 on a finer k-mesh": -2.35}, "agreement": "The slab's 3 methods with dispersion agree on the sign, and span 0.37 eV, or 16% of r²SCAN+rVV10's value. RPBE, without dispersion, has the same sign as r²SCAN+rVV10."}, "relaxed_poses_above_the_lowest_in_r²SCAN+rVV10_eV": "0.00, 0.00, 0.06, 0.08, 0.09, 0.12. These are the relaxations' own energies, before any search for a lower magnetic state.", "held_by": "5 bonds between its C and the face's Mo", "shortest_distances_Å": {"its C to the face's Mo": 2.18}, "its_most_stretched_bond": "C–C, by 14%", "states": {"the surface alone": {"bonded_neighbours_Å": {"Mo49": "10 Mo at 2.65 to 3.15", "Mo54": "10 Mo at 2.65 to 3.14"}, "bader_charges_e": {"Mo49": -0.07, "Mo54": -0.07}, "work_function_eV": 4.74, "d_band_centres_from_the_fermi_level_eV": {"Mo49": -0.34, "Mo54": -0.34}, "dipole_e_Å": 0.08}, "the free molecule": {"bonded_neighbours_Å": {"C65": "H71 1.08, H72 1.08, C66 1.33", "C66": "H73 1.09, C65 1.33, C67 1.49"}, "bader_charges_e": {"C65": -0.05, "C66": -0.03}, "homo_lumo_gap_eV": {"r²SCAN+rVV10": 5.89}}, "the bound molecule": {"bonded_neighbours_Å": {"Mo49": "C66 2.18, C65 2.38, 10 Mo at 2.67 to 3.19", "Mo54": "H71 2.03, C65 2.38, 10 Mo at 2.66 to 3.12", "C65": "H72 1.10, H71 1.14, C66 1.51, Mo54 2.38, Mo49 2.38, Mo53 2.47", "C66": "H73 1.13, C65 1.51, C67 1.53, Mo49 2.18, Mo50 2.52"}, "bader_charges_e": {"Mo49": 0.33, "Mo54": 0.12, "C65": -0.48, "C66": -0.33, "sum over the atoms from the gas": -0.88}, "work_function_eV": 3.99, "dipole_e_Å": 0.53}}, "vibrations": {"method": "r²SCAN+rVV10, harmonic, with imaginary wavenumbers written as negative", "moving_atoms": "C6H12", "zero_point_energy_less_the_reactants_eV": -0.1, "wavenumbers_per_cm": [3090, 3059, 3023, 3017, 3008, 2984, 2979, 2953, 2919, 2747, 2568, 2440, 1484, 1482, 1464, 1457, 1429, 1419, 1393, 1375, 1349, 1311, 1307, 1290, 1238, 1192, 1150, 1107, 1091, 1076, 1056, 1045, 1012, 943, 918, 893, 823, 797, 702, 641, 534, 454, 390, 344, 325, 288, 243, 241, 171, 116, 106, 99, 55, 32]}, "positions_Å": "Mo49 3.65 5.20 12.66; Mo50 2.64 7.71 12.66; Mo53 6.34 5.12 12.63; Mo54 5.47 7.72 12.58; C65 4.97 6.23 14.36; C66 3.48 6.27 14.56; C67 2.92 5.46 15.72; C68 1.40 5.40 15.83; C69 0.72 6.72 16.17; C70 -0.77 6.56 16.44; H71 5.40 7.27 14.56; H72 5.52 5.59 15.06; H73 3.16 7.34 14.69; H74 3.31 4.44 15.64; H75 3.31 5.87 16.66; H76 1.12 4.65 16.58; H77 0.96 4.99 14.89; H78 0.87 7.44 15.35; H79 1.22 7.16 17.05; H80 -1.24 7.52 16.66; H81 -1.27 6.13 15.57; H82 -0.94 5.89 17.29"}, "reactions": [{"sort": "scission of one of its C–H bonds", "equation": "BuCHCH₂ → C₆H₁₁* + H*, by C–H scission", "reacting_bonds": {"where_the_path's_search_began": "at a C bonded to two C and one H, over one Mo atom", "bonds_to_break": ["C66–H73"], "pairs_that_the_search_drew_together": ["H73–Mo64", "C66–Mo64"]}, "outcome": "One saddle was found on the path.", "values": [{"quantity": "barrier, from the bound molecule to the highest saddle", "eV": {"r²SCAN+rVV10": 0.44, "optB88-vdW": 0.52, "rev-vdW-DF2": 0.44, "RPBE": 0.59, "r²SCAN+rVV10 on a finer k-mesh": 0.44}, "agreement": "The slab's 3 methods with dispersion span 0.08 eV, or 18% of r²SCAN+rVV10's value."}, {"quantity": "energy of the highest saddle, from the reactants apart", "eV": {"r²SCAN+rVV10": -1.86, "optB88-vdW": -1.42, "rev-vdW-DF2": -1.58, "RPBE": 0.05, "r²SCAN+rVV10 on a finer k-mesh": -1.91}, "agreement": "The slab's 3 methods with dispersion agree on the sign, and span 0.44 eV, or 24% of r²SCAN+rVV10's value. RPBE, without dispersion, has the opposite sign to r²SCAN+rVV10."}, {"quantity": "reaction energy with all the products on the surface, from the reactants apart", "eV": {"r²SCAN+rVV10": -2.89, "optB88-vdW": -2.38, "rev-vdW-DF2": -2.53, "RPBE": -0.91, "r²SCAN+rVV10 on a finer k-mesh": -2.94}, "agreement": "The slab's 3 methods with dispersion agree on the sign, and span 0.51 eV, or 18% of r²SCAN+rVV10's value. RPBE, without dispersion, has the same sign as r²SCAN+rVV10."}], "states": [{"state": "the path's start", "is": "a minimum", "energy_eV": -2.23, "lengths_Å": {"C66–H73": 1.15, "H73–Mo64": 1.99, "C66–Mo64": 2.37}, "bonded_neighbours_Å": {"Mo64": "H73 1.99, C66 2.37, 10 Mo at 2.63 to 3.14", "C66": "H73 1.15, C65 1.50, C67 1.52, Mo64 2.37, Mo61 2.40, Mo49 2.49", "H73": "C66 1.15, Mo64 1.99"}, "bader_charges_e": {"Mo64": 0.12, "C66": -0.41, "H73": -0.06, "sum over the atoms from the gas": -0.85}, "work_function_eV": 3.82, "dipole_e_Å": 0.63, "other_bonds_since_the_reactants": "Mo49–C65, Mo49–C66, Mo52–C65, Mo61–C66, Mo61–C67 and Mo61–H75 formed"}, {"state": "the saddle", "is": "a saddle", "energy_eV": -1.86, "lengths_Å": {"C66–H73": 1.62, "H73–Mo64": 1.77, "C66–Mo64": 2.21}, "imaginary_wavenumber_per_cm": 956, "bonded_neighbours_Å": {"Mo64": "H73 1.77, C66 2.21, 10 Mo at 2.68 to 3.15", "C66": "C65 1.48, C67 1.52, Mo64 2.21, Mo61 2.34, Mo49 2.40", "H73": "Mo64 1.77"}, "bader_charges_e": {"Mo64": 0.28, "C66": -0.51, "H73": -0.18, "sum over the atoms from the gas": -1.08}, "work_function_eV": 3.83, "dipole_e_Å": 0.62, "other_bonds_since_the_reactants": "Mo49–C65, Mo49–C66, Mo52–C65, Mo52–H71, Mo61–C66, Mo61–C67 and Mo61–H75 formed"}, {"state": "the path's end", "is": "a minimum", "energy_eV": -2.89, "lengths_Å": {"C66–H73": 3.28, "H73–Mo64": 2.02, "C66–Mo64": 2.2}, "bonded_neighbours_Å": {"Mo64": "H73 2.02, C66 2.20, 10 Mo at 2.69 to 3.17", "C66": "C65 1.48, C67 1.52, Mo64 2.20, Mo61 2.23, Mo49 2.33", "H73": "Mo63 1.92, Mo64 2.02, Mo59 2.07"}, "bader_charges_e": {"Mo64": 0.4, "C66": -0.66, "H73": -0.49, "sum over the atoms from the gas": -1.56}, "work_function_eV": 3.89, "dipole_e_Å": 0.58, "other_bonds_since_the_reactants": "Mo49–C65, Mo49–C66, Mo52–C65, Mo52–H71, Mo59–H73, Mo61–C66, Mo61–C67, Mo61–H75 and 1 more formed"}], "vibrations_at_its_top": {"method": "r²SCAN+rVV10, harmonic, with imaginary wavenumbers written as negative", "moving_atoms": "C6H12", "zero_point_energy_less_the_reactants_eV": -0.24, "wavenumbers_per_cm": [3091, 3088, 3041, 3031, 3028, 3013, 2994, 2958, 2704, 2542, 2515, 1732, 1490, 1487, 1482, 1472, 1461, 1421, 1395, 1350, 1309, 1305, 1272, 1252, 1227, 1138, 1109, 1105, 1063, 1060, 1002, 987, 927, 894, 842, 810, 780, 738, 613, 571, 495, 426, 377, 316, 279, 256, 238, 213, 140, 129, 109, 55, 36, -955]}, "positions_Å": {"the saddle": "Mo49 3.62 5.10 12.64; Mo52 4.63 2.57 12.67; Mo61 0.93 5.13 12.68; Mo64 1.79 2.53 12.59; C65 3.68 3.90 14.48; C66 2.22 3.95 14.23; C67 1.31 4.61 15.24; C68 0.57 3.65 16.18; C69 -0.63 2.93 15.58; C70 -1.33 1.99 16.55; H71 4.07 2.85 14.65; H72 4.07 4.50 15.31; H73 1.93 2.36 14.35; H74 1.91 5.33 15.82; H75 0.50 5.26 14.77; H76 0.21 4.23 17.04; H77 1.29 2.92 16.57; H78 -0.25 2.30 14.73; H79 -1.34 3.66 15.18; H80 -0.65 1.21 16.90; H81 -1.68 2.54 17.42; H82 -2.18 1.51 16.08", "the path's end": "Mo49 3.63 5.10 12.65; Mo52 4.62 2.55 12.67; Mo59 0.00 0.00 12.59; Mo61 0.91 5.14 12.67; Mo63 2.74 0.00 12.61; Mo64 1.76 2.53 12.62; C65 3.61 3.82 14.44; C66 2.18 4.06 14.15; C67 1.32 4.71 15.21; C68 0.64 3.72 16.17; C69 -0.57 2.99 15.62; C70 -1.17 1.98 16.58; H71 3.90 2.73 14.59; H72 4.02 4.34 15.31; H73 1.47 0.88 13.74; H74 1.93 5.43 15.77; H75 0.49 5.35 14.78; H76 0.32 4.28 17.06; H77 1.39 3.00 16.51; H78 -0.22 2.42 14.72; H79 -1.33 3.71 15.29; H80 -0.44 1.21 16.85; H81 -1.49 2.47 17.50; H82 -2.04 1.49 16.14"}}], "rates": {"about": "Rates are by transition-state theory, from each named method's energies on r²SCAN+rVV10's structures, with a value for each temperature. The spread is the range of the methods' logarithms. rev-vdW-DF2 and optB88-vdW are close kin, so their agreement shows little. Gases are ideal, with their translation, rigid rotation, symmetry number and spin. Calculated vibrations are r²SCAN+rVV10's harmonic ones, of the whole molecule and of the surface's light atoms that it engages. A small imaginary one counts as real, and any under 50 cm⁻¹ is raised to that. Every site is taken to cover 0.2 nm², to match the calculated one, to ignore its neighbours and to trap each molecule that strikes it while it's empty. Desorption follows from that by detailed balance. “At once” marks a constant over kT/h, about 10¹³ s⁻¹, where this theory fails and no spread is given. A reaction's rate is how fast an unreacted site is converted for good, if that were its only reaction. A product can fall back until its by-product leaves, or until a further step uses it up, which is assumed to take a second. Only the time that a site spends unreacted is counted, so a rate can exceed that step's. An H atom that splits off an arriving molecule on a metal is assumed not to return. The rate includes the wait for a molecule, so it can't exceed the collisions, and methods that all reach that limit may still differ on the barrier. Tunnelling, other conformers and a weakly bound molecule's free gliding are left out, so the spread isn't the whole error. These are single steps on an ideal face, and not rates of growth.", "celsius": [150, 250, 350, 450], "gas_pressure_Pa": 10, "log10_collisions_with_a_site_per_second": [4.4, 4.4, 4.4, 4.3], "the_whole_molecule": {"vibrations": "calculated", "entropy_of_adsorption_J_per_mol_K_at_250_C_and_1_bar": -208, "desorption": {"log10_prefactor_per_second_at_250_C": 19.1, "arrhenius_activation_energy_eV_at_250_C": {"r²SCAN+rVV10": 2.36, "rev-vdW-DF2": 2.07, "optB88-vdW": 1.99}, "log10_rate_constant_per_second": {"r²SCAN+rVV10": [-9.0, -3.6, 0.0, 2.6], "rev-vdW-DF2": [-5.6, -0.9, 2.3, 4.6], "optB88-vdW": [-4.7, -0.1, 2.9, 5.1], "spread": [4.3, 3.5, 2.9, 2.5]}}, "log10_share_of_sites_taken_if_it_did_not_react": {"r²SCAN+rVV10": [0.0, 0.0, 0.0, 0.0], "rev-vdW-DF2": [0.0, 0.0, 0.0, -0.4], "optB88-vdW": [0.0, 0.0, 0.0, -0.9], "spread": [0.0, 0.0, 0.0, 0.9]}}, "reactions": [{"equation": "BuCHCH₂ → C₆H₁₁* + H*, by C–H scission", "vibrations": "calculated", "over_its_transition_state_from_the_bound_molecule": {"log10_prefactor_per_second_at_250_C": 13.1, "arrhenius_activation_energy_eV_at_250_C": {"r²SCAN+rVV10": 0.34, "rev-vdW-DF2": 0.34, "optB88-vdW": 0.42}, "log10_rate_constant_per_second": {"r²SCAN+rVV10": [9.0, 9.8, 10.3, 10.7], "rev-vdW-DF2": [9.1, 9.8, 10.4, 10.7], "optB88-vdW": [8.1, 9.1, 9.7, 10.2], "spread": [1.0, 0.7, 0.7, 0.5]}}, "log10_reverse_rate_constant_per_second": {"r²SCAN+rVV10": [0.6, 3.0, 4.7, 5.8], "rev-vdW-DF2": [1.6, 3.8, 5.3, 6.4], "optB88-vdW": [1.5, 3.7, 5.2, 6.3], "spread": [1.0, 0.8, 0.6, 0.6]}, "log10_chance_that_a_colliding_molecule_reacts_before_it_leaves": {"r²SCAN+rVV10": [0.0, 0.0, 0.0, 0.0], "rev-vdW-DF2": [0.0, 0.0, 0.0, 0.0], "optB88-vdW": [0.0, 0.0, 0.0, 0.0], "spread": [0.0, 0.0, 0.0, 0.0]}, "log10_rate_per_site_per_second": {"r²SCAN+rVV10": [4.4, 4.4, 4.4, 4.3], "rev-vdW-DF2": [4.4, 4.4, 4.4, 4.3], "optB88-vdW": [4.4, 4.4, 4.4, 4.3], "spread": [0.0, 0.0, 0.0, 0.0]}}]}, "run_times": ["placing of the adsorbate's starts, by geometry alone: 7 s on 4 vCPUs (AMD EPYC).", "relaxations with a learned potential, and not DFT, 2 runs (82 atoms): 1 to 33 s each on one shared H100.", "anneals by molecular dynamics, and relaxations with a learned potential, and not DFT, 2 runs (82 atoms): 30 to 59 s each on one shared H100.", "search for poses with the learned potential PET-MAD-S 1.6.0 and D3 (82 atoms): 954 s on 16 vCPUs (AMD EPYC).", "r²SCAN+rVV10 relaxation, with the learned potential PET-MAD choosing the steps, 8 runs (64 to 82 atoms): 118 to 651 s each on 16 vCPUs (AMD EPYC, Intel Xeon).", "r²SCAN+rVV10 single point, with a search for lower electronic states, 6 runs (64 to 82 atoms): 643 to 2,496 s each on 16 vCPUs (AMD EPYC, Intel Xeon).", "r²SCAN+rVV10 relaxation of a molecule in the DFT code, with the learned potential PET-MAD choosing the steps (18 atoms): 25 s on 8 vCPUs (AMD EPYC).", "r²SCAN+rVV10 single point of a molecule in the DFT code, with a search for lower electronic states, 2 runs (18 atoms): 40 to 41 s each on 8 vCPUs (AMD EPYC).", "search for the step's paths with the learned potential PET-MAD and D3(BJ) (82 atoms): 1,244 s on 16 vCPUs (Intel Xeon).", "r²SCAN+rVV10 search for saddles and their ends in the DFT code, with the learned potential PET-MAD choosing the steps (82 atoms): 3,001 s on 32 vCPUs (Intel Xeon).", "rev-vdW-DF2 single point of a molecule in the DFT code, with a search for lower electronic states (18 atoms): 18 s on 8 vCPUs (AMD EPYC).", "optB88-vdW single point of a molecule in the DFT code, with a search for lower electronic states (18 atoms): 20 s on 8 vCPUs (AMD EPYC).", "RPBE single point of a molecule in the DFT code, with a search for lower electronic states (18 atoms): 11 s on 8 vCPUs (AMD EPYC).", "rev-vdW-DF2 single point, with a search for lower electronic states, 2 runs (64 to 82 atoms): 342 to 402 s each on 16 vCPUs (AMD EPYC).", "optB88-vdW single point, with a search for lower electronic states, 2 runs (64 to 82 atoms): 237 to 358 s each on 16 vCPUs (AMD EPYC).", "RPBE single point, with a search for lower electronic states, 2 runs (64 to 82 atoms): 231 to 531 s each on 16 vCPUs (AMD EPYC, Intel Xeon).", "r²SCAN+rVV10 single point, with a search for lower electronic states, 2 runs (64 to 82 atoms): 687 to 922 s each on 32 vCPUs (AMD EPYC).", "rev-vdW-DF2 single points on 3 structures in the DFT code, with a search for lower electronic states (82 atoms): 1,101 s on 16 vCPUs (AMD EPYC).", "optB88-vdW single points on 3 structures in the DFT code, with a search for lower electronic states (82 atoms): 875 s on 16 vCPUs (AMD EPYC).", "RPBE single points on 3 structures in the DFT code, with a search for lower electronic states (82 atoms): 1,367 s on 16 vCPUs (Intel Xeon).", "r²SCAN+rVV10 single points on 3 structures in the DFT code, with a search for lower electronic states (82 atoms): 2,853 s on 32 vCPUs (Intel Xeon).", "r²SCAN+rVV10 force constants by finite differences in the DFT code, 6 runs (82 atoms): 2,117 to 3,555 s each on 16 vCPUs (AMD EPYC, Intel Xeon).", "r²SCAN+rVV10 force constants by finite differences in the DFT code (18 atoms): 407 s on 8 vCPUs (AMD EPYC)."]}